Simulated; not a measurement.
{"formula": "MgInSn", "space_group": "P2/m", "property": "orbital make-up of the electronic states", "method": {"name": "r²SCAN, with Löwdin's projections of the states", "program": "our DFT code", "known_error": "In our tests on 61 crystals, our DFT code and VASP agreed within 0.05 eV on a centre and 1 point on a share nine times in ten, but another choice of orbitals often changes a share by 10 to 60% of itself, and typically moves a centre by 0.1 eV, or by 0.3 for an early metal's d and 0.7 for a metal's p."}, "notes": ["Our DFT code projects the states on free atoms' orbitals, made orthogonal by Löwdin's method, and our own script averages over energy, so counts and shares are approximate.", "A shell's centre is the mean energy of the middle 80% of its filled states, over all its element's atoms, and its marks are the means around their 10% and 90% points. Its count includes its share of the bonds, so a formally empty shell has one too.", "Energies are from the Fermi level, and states are counted down to −17 eV. A shell may have gaps between its marks, so its centre is a mean and needn't be a level. Weight in a distant band can pull a mark far out, and the centre too.", "Densities of states are of both spins, and are converged to about 5%, except beside narrow peaks and in dips. Those at the Fermi level are averaged over about 0.1 eV, so beside a steep edge they take in its tail.", "The rest of the states lies in shells that aren't named, such as most elements' outer s, or in no orbital, as between the atoms. Most metals' empty p shells aren't projected on, so their neighbours' counts and shares take in part of that weight.", "These states are calculated without spin–orbit coupling, which would split In 5p and Sn 5p.", "The remaining notes are on the crystal's structure and ground state.", "r²SCAN puts grey tin, the reference for Sn, about 0.1 eV per atom too far below white tin, the metal (against the real difference in Mehl et al., arXiv:2010.07168). So a metal's formation energy can be about 0.1 eV too high for each Sn atom, as our fit to measured intermetallics also finds, with a wide scatter. That changes its energy above the hull only where elemental Sn is a competing phase."], "caution": "The crystal's structure or ground state is in some doubt; see the notes after the results.", "structure": {"cell": {"a": 5.861, "b": 3.133, "c": 8.524, "beta": 109.95}, "sites": [["Mg", "2m", 0.1632, 0, 0.2954], ["In", "2n", 0.2512, 0.5, 0.9953], ["Sn", "2n", 0.3025, 0.5, 0.6281]], "relaxed_in": "r²SCAN", "starting_structure": "a calculated one from the Alexandria database"}, "values": {"filled_shells": {"In 5s": {"electrons_per_atom": 1.3, "centre_eV": -5.29, "lower_mark_eV": -8.7, "upper_mark_eV": -1.3}, "In 5p": {"electrons_per_atom": 2.3, "centre_eV": -3.35, "lower_mark_eV": -7.8, "upper_mark_eV": -0.5}, "Sn 5s": {"electrons_per_atom": 1.7, "centre_eV": -6.91, "lower_mark_eV": -9.6, "upper_mark_eV": -2.0}, "Sn 5p": {"electrons_per_atom": 2.9, "centre_eV": -2.9, "lower_mark_eV": -7.0, "upper_mark_eV": -0.6}}, "states_at_the_fermi_level_per_eV_per_atom": 0.43, "mean_states_per_eV_per_atom_in_ranges_from_the_fermi_level": {"−1.5 to 0 eV": 0.43, "−0.3 to 0 eV": 0.42, "0 to 0.3 eV": 0.42, "0 to 1.5 eV": 0.42}, "shares_at_the_fermi_level_percent": {"Sn 5p": 39, "In 5p": 33, "In 5s": 8, "Sn 5s": 7, "the rest": 14}, "states_at_the_fermi_level_per_eV_per_atom_of_its_element": {"In 5s": 0.098, "In 5p": 0.42, "Sn 5s": 0.088, "Sn 5p": 0.51}}, "ground_state": {"method": "r²SCAN", "program": "our DFT code", "energy_above_hull_meV_per_atom": 99, "magnetic_order": "none"}, "notes_on_the_results": {"notes": ["Within 1.5 eV of the Fermi level the density of states, per eV and atom and averaged over about 0.1 eV, is highest (0.47) at −0.95 eV. Within 1.5 eV of the Fermi level it is lowest (0.37) at +0.45 eV.", "The remaining notes are on the crystal's structure and ground state.", "The crystal's relaxation began in space group P-1 with 6 atoms in the primitive cell, and ended within 0.03 Å of the higher symmetry of space group P2/m.", "Another structure of this formula, one from Alexandria in space group P-62m, lies 33 meV per atom below the crystal."]}, "run_times": {"this_property": ["Our DFT code, r²SCAN single point with density of states (6 atoms, 385 k-points, 2,016-point k-mesh for the density of states): 36 s on 16 vCPUs (AMD EPYC)."]}}